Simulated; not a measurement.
{"formula": "AgPdBr4", "space_group": "C2/c", "property": "magnetic ground state among collinear orders", "method": {"name": "r²SCAN+rVV10", "program": "dft", "known_error": "On insulators without a U in our tests, it told rightly whether a magnet has a net moment or is an antiferromagnet in 124 of 135, missed measured ordered moments by 0.4 μB on average, and gave an order to 9 of 22 that really have none. Its competing phases and elements may have used any of our builds. Put on one zero, their energies agreed within 0.13 meV per atom in nine of ten, but about one magnetic run in fifty ended in another state."}, "notes": ["The moments are spins alone, and a site's is that within a sphere whose radius is about 0.4 of its atom's shortest bond.", "A label such as Br2 counts that element's sites, in the structure's order.", "Without a U, the gap in r²SCAN+rVV10 of a compound with moments on an open d shell can be several times too narrow."], "caution": "Some of these results are doubtful; see the notes after them.", "structure": {"cell": {"a": 15.851, "b": 3.878, "c": 11.953, "beta": 122.6}, "sites": [["Ag", "4e", 0, 0.2188, 0.25], ["Pd", "4c", 0.25, 0.25, 0], ["Br", "8f", 0.0779, 0.2562, 0.9576], ["Br", "8f", 0.2012, 0.2965, 0.3269]], "relaxed_in": "r²SCAN+rVV10", "starting_structure": "a calculated one from the Alexandria database"}, "values": {"magnetic_order": "antiferromagnetic", "kind_of_order_is_decided_in_this_method": true, "net_moment_μB_per_formula_unit": 0.0, "site_moments_μB": {"Pd": [0.5, -0.5], "Br2": [0.15, -0.15]}, "list_of_orders": [{"order": "the ground state's order (spins opposed in none of the Pd–Pd pairs at 3.88 Å, all at 6.28 Å and all at 6.89 Å)", "energy_meV_per_magnetic_atom": -1.1}, {"order": "spins opposed in none of the Pd–Pd pairs at 3.88 Å, all at 6.28 Å and none at 6.89 Å", "energy_meV_per_magnetic_atom": -1.0}, {"order": "spins opposed in none of the Pd–Pd pairs at 3.88 Å, none at 6.28 Å and all at 6.89 Å", "energy_meV_per_magnetic_atom": -0.4}, {"order": "parallel spins", "energy_meV_per_magnetic_atom": 0}, {"order": "spins opposed in all of the Pd–Pd pairs at 3.88 Å, half at 6.28 Å and all at 6.89 Å", "energy_meV_per_magnetic_atom": 9.5}]}, "ground_state": {"method": "r²SCAN+rVV10", "program": "dft", "energy_above_hull_meV_per_atom": 28}, "notes_on_the_results": {"notes": ["By their coarse meshes of k-points, the list's energies can be several meV off.", "The crystal's relaxation began in space group P-1 with 12 atoms in the primitive cell, and ended within 0.03 Å of the higher symmetry of space group C2/c.", "Spins are parallel out to 3.88 Å, and opposed in all of the Pd–Pd pairs at 6.28 Å and in all at 6.89 Å. The spins form alternating (001) layers, 5.0 Å apart.", "This is the lowest state found from 12 collinear starts. The list's distances and energies, per Pd, are from rougher runs with fewer k-points, on the structure relaxed from parallel spins. With the two compared states relaxed and with the full k-points, this state lies 1.2 meV per Pd below parallel spins. The list leaves out further states, from +9.6 up."]}}